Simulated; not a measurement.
{"formula": "Cs2HgI2F2", "space_group": "I4/mmm", "property": "refractive index and optical absorption", "method": {"name": "r²SCAN with spin–orbit coupling, by independent particles, with the shift that would give HSE06's gap without the coupling, and without excitons, local fields or phonons", "program": "dft", "known_error": "In our tests it missed 15 measured gaps of compounds of Tl, Pb or Bi by 0.4 eV on average, mostly too low, and eight refractive indices were 4% too high."}, "notes": ["Each transition is smeared by 0.1 eV, which limits how well an onset is placed.", "The onsets share the error of HSE06's gap. In our tests on 150 semiconductors to which it gave 1 to 4 eV, HSE06 missed the measured gap by 0.3 eV on average, and was up to about 1 eV too narrow in ionic ones.", "The remaining notes are on the crystal's structure and ground state.", "The gap of a halide in r²SCAN+rVV10 is typically 25 to 35% too narrow, by our tests.", "With spin–orbit coupling a gap in r²SCAN+rVV10 is usually too narrow, so it needn't be nearer the real one than the gap without."], "caution": "The crystal's structure or ground state is in some doubt; see the notes after the results.", "values": {"refractive_index_at_long_wavelengths": 1.89, "electronic_permittivity": 3.58, "refractive_index_at_589_nm": 1.96, "refractive_index_at_589_nm_by_polarisation": {"across c": 1.84, "along c": 2.17}, "birefringence_at_long_wavelengths": 0.272, "birefringence_at_589_nm": 0.335, "abbe_number": 17, "onset_of_direct_absorption_at_1_per_μm_eV": 3.32, "onset_above_band_gap_eV": 0.39, "onset_of_direct_absorption_at_10_per_μm_eV": 4.03, "direct_absorption_at_589_nm_per_μm": 0, "efficiency_of_an_ideal_solar_cell_0.5_μm_thick_by_direct_absorption_percent": 2.7}, "structure": {"cell": {"a": 5.104, "c": 16.925}, "sites": [["Cs", "4e", 0, 0, 0.3941], ["Hg", "2a", 0, 0, 0], ["I", "4e", 0, 0, 0.1632], ["F", "4c", 0, 0.5, 0]], "relaxed_in": "r²SCAN+rVV10", "starting_structure": "a calculated one from the Alexandria database"}, "ground_state": {"method": "r²SCAN+rVV10", "program": "dft", "energy_above_hull_meV_per_atom": 19, "magnetic_order": "none"}, "notes_on_the_results": {"notes": ["Every transition is moved up by 0.70 eV, which without the coupling would make the least direct gap 3.27 eV, as in HSE06. The coupling narrows r²SCAN's least direct gap by 0.30 eV, to 2.27 eV, which the shift makes 2.97 eV. It narrows r²SCAN's band gap by 0.20 eV, and the same change turns the 3.13 eV in HSE06 into 2.93 eV.", "Direct absorption that is under 1 per μm, but can still matter in a thick piece, begins at the least direct gap of 2.97 eV.", "The polarisations' onsets lie close together: their spread, from where one reaches 1 per μm to where all do, is 0.01 eV.", "Up to 10 eV, the mean ε₂, smoothed by 0.1 eV, has peaks of 2.3 at 4.9 eV, 3.4 at 6.1 eV, 3.9 at 7.8 eV and 3.8 at 9.3 eV.", "Sunlight (AM1.5G) offers 2.3 mA/cm² above the band gap of 2.93 eV, of which a film 500 nm thick on a mirror, with no reflection at its front, absorbs 1.1. With only the radiative loss of a perfect absorber with that gap, a film's efficiency would be 2.7%.", "Without the coupling, by the same functional and shift, absorption would reach 1 per μm at 3.49 eV, which is 0.36 eV above its band gap of 3.13 eV; the spread between polarisations would be 0.36 eV; the index at 589 nm would be 1.95; the Abbe number would be 18.8; a film's efficiency would be 1.4%.", "HSE06's own gap with the coupling is 2.80 eV, where this spectrum takes 2.93.", "The remaining notes are on the crystal's structure and ground state.", "The crystal lies 19 meV per atom above another structure of this formula, one from our own calculations in space group P2_1/m."]}, "run_times": {"this_property": ["r²SCAN single point, 2 runs (7 atoms): 10 s (75 k-points) and 12 s (200 k-points) on 4 vCPUs (Intel Xeon).", "r²SCAN single point with band energies, 2 runs (7 atoms, 75 k-points): 11 s (bands at 16 k-points) and 15 s (bands at 50 k-points) on 4 vCPUs (Intel Xeon).", "HSE06 single point with band energies (7 atoms, 75 k-points, bands at 4 k-points): 19 s on 16 vCPUs (Intel Xeon).", "r²SCAN+SOC single point with band energies (7 atoms, 75 k-points, with a search for the band edges over many further k-points): 10 s on 16 vCPUs (Intel Xeon).", "r²SCAN+SOC single point with independent-particle optics (7 atoms, 75 k-points, 9,375-point k-mesh for the optics, 164 bands): 8.6 min on 16 vCPUs (Intel Xeon).", "r²SCAN single point with independent-particle optics (7 atoms, 75 k-points, 9,375-point k-mesh for the optics, 82 bands): 30 s on 16 vCPUs (AMD EPYC).", "r²SCAN single point with independent-particle optics (7 atoms, 72 k-points, 82 bands, k·p interpolation between the k-points): 46 s on 4 vCPUs (Intel Xeon).", "Together these used 2.7 vCPU-hours."]}}